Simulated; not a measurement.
{"formula": "Hf2VAuN", "space_group": "P4/mmm", "property": "altermagnetism and spin splitting", "method": {"name": "r²SCAN", "program": "dft", "known_error": "Its classing of a given order agreed with a second analysis for all 137 antiferromagnets in our tests, so it is as sure as the calculated order and structure."}, "notes": ["In the calculated order, spins are opposed in all of the V–V pairs at 4.05 Å and in none at 4.39 Å. The real crystal's pattern can be another.", "The values leave out spin–orbit coupling.", "The remaining notes are on the crystal's structure and ground state.", "r²SCAN can give a metal moments that are too large, or that the real one lacks, and can choose the wrong order."], "structure": {"cell": {"a": 4.385, "c": 4.05}, "sites": [["Hf", "2e", 0, 0.5, 0.5], ["V", "1a", 0, 0, 0], ["Au", "1c", 0.5, 0.5, 0], ["N", "1b", 0, 0, 0.5]], "relaxed_in": "r²SCAN", "starting_structure": "a calculated one from the Alexandria database"}, "values": {"is_altermagnet": false, "largest_spin_moment_within_a_sphere_μB": 1.55}, "ground_state": {"method": "r²SCAN", "program": "dft", "energy_above_hull_meV_per_atom": 32, "magnetic_order": "antiferromagnetic"}, "notes_on_the_results": {"notes": ["It isn't an altermagnet, since a translation takes one spin's atoms to the other's, which makes the two spins' bands the same at every k-point. None of the orders that were searched is one."]}}